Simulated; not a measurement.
{"formula": "Ba4Ru3O10", "space_group": "Cmce", "property": "vacancy", "of": {"defect": "O vacancy", "site": ["O", "8f", 0, 0.2319, 0.3535], "charge": 0}, "method": {"name": "r²SCAN supercell, relaxed in a fixed cell", "program": "dft", "known_error": "In 25 pure metals the vacancy's energy was 0.3 eV from the measured one on average and up to 1.1 eV off, and O's in twelve oxides 0.8 eV and up to 1.9; no alloy or metallic compound was checked, and of magnetic compounds only two oxides, whose O vacancies were 0.3 and 0.9 eV too high."}, "notes": ["It is in an antiferromagnetic supercell of 102 atoms that repeats every 10.9 Å.", "In the compound the chemical potential of O is at most its element's, and wherever it is lower, the vacancy costs less by as much.", "Only the neutral defect was calculated, though in a crystal with a gap a charged one may cost less.", "An element's sites are numbered in the order in which the structure lists them.", "The remaining notes are on the crystal's structure and ground state.", "r²SCAN can choose the wrong magnetic order, or give one to a crystal that really has none."], "caution": "The crystal's structure or ground state is in some doubt; see the notes after the results.", "structure": {"cell": {"a": 5.78, "b": 13.27, "c": 13.106}, "sites": [["Ba", "8f", 0, 0.0352, 0.3619], ["Ba", "8f", 0, 0.2385, 0.1112], ["Ru", "4a", 0, 0, 0], ["Ru", "8f", 0, 0.124, 0.8509], ["O", "8e", 0.25, 0.3777, 0.25], ["O", "8f", 0, 0.0338, 0.1533], ["O", "8f", 0, 0.2319, 0.3535], ["O", "16g", 0.2295, 0.1115, 0.9638]], "relaxed_in": "r²SCAN", "starting_structure": "a calculated one from the Materials Project"}, "values": {"formation_energy_with_its_atom_put_in_its_element_eV": 3.56, "the_same_with_no_atom_moved_eV": 3.99, "element_as": "O₂ molecules", "change_of_net_moment_muB": 0.0}, "ground_state": {"method": "r²SCAN", "program": "dft", "energy_above_hull_meV_per_atom": 0, "magnetic_order": "antiferromagnetic"}, "notes_on_the_results": {"notes": ["Of the sites that DFT relaxed, the cheapest is O3.", "Relaxing moves the nearest atom, Ru, by 0.01 Å inwards.", "The crystal's gap in r²SCAN is 0.44 eV, and the vacancy leaves no level deep in it, and no free electrons or holes. Its filled levels lie in the valence band or near it, so any electrons that it frees lie that low, which doesn't rule out a deep donor.", "A learned potential (PET-OMat) gave DFT its first guesses, and found no other low minimum by pushing the atoms around this vacancy. Also relaxed: O4, at the same energy (its largest move is O's 0.36 Å); O1, 0.15 eV higher (its largest move is O's 0.30 Å); O2, 0.43 eV higher (its largest move is O's 0.21 Å).", "The remaining notes are on the crystal's structure and ground state.", "Without a U, the gap in r²SCAN of a compound with moments on an open d shell can be several times too narrow.", "The ground state leaves out spin–orbit coupling, which is strong on Ru, and can change or remove the moments, and with them the order and any gap."]}, "run_times": {"this_property": ["The learned potential PET-OMat, relaxations of a supercell with a vacancy (101 atoms, 4 defect positions): 57 s on 16 vCPUs (Intel Xeon).", "r²SCAN relaxation in a fixed cell, 6 runs (8 k-points, spin-polarised): from 2.3 min (101 atoms, 6 steps) to 4.3 min (101 atoms, 13 steps) on 16 vCPUs (AMD EPYC), summing to 18 min.", "r²SCAN single point, 8 runs (spin-polarised): from 40 s (34 atoms, 24 k-points) to 4.6 min (101 atoms, 32 k-points) on 16 vCPUs, summing to 19 min.", "Together these used 10 vCPU-hours.", "Its runs, timed or not, include those on the perfect crystal, but not any shared ones behind its element's energy."]}}